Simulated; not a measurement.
{"formula": "LuVO4", "space_group": "I4_1/amd", "property": "point defect", "of": {"defect": "V on Lu's site"}, "method": {"name": "HSE06 supercell at one k-point, with the atoms held where r²SCAN left them after a search in PBEsol, and corrected for its size", "program": "VASP 6.6.1, with our DFT code for the band gap and the permittivities, and pydefect 0.10.1 for the correction", "known_error": "This sort of defect wasn't checked systematically, but donors' levels deeper than 0.1 eV were 0.3 eV from measured ones on average, and anion vacancies' 0.5 eV."}, "notes": ["Charges from +2 to −2 were calculated, in a supercell of 72 atoms whose images lie 9.9 Å apart. There, at one mean-value k-point, away from Γ, VASP relaxed 24 defect structures with PBEsol, and then, with r²SCAN, the best at each charge that the defect held. A relaxation stops, often at its first step in the second functional, once it is predicted to gain under 4 meV more in the first or 8 meV in the second, and that gain is counted. One that runs out of steps may have up to 50 meV left. The size correction (after Kumagai and Oba) uses a static permittivity of 9.4 to 16.0 by axis.", "Where V has a partly filled d or f shell, its levels are less sure, since its structures and spins are r²SCAN's, and a hybrid too can misplace such a shell.", "In such a compound of V, HSE06's gap may be too wide as well as too narrow, and the levels' depths err with it.", "The remaining notes are on the crystal's structure and ground state.", "In our tests on thirteen oxides of pentavalent V, the gap in r²SCAN was from 13% narrower than the measured one to 30% wider, and more often wider."], "caution": "Some of these results are doubtful; see the notes after them.", "structure": {"origin_choice": 2, "cell": {"a": 7.016, "c": 6.215}, "sites": [["Lu", "4a", 0, 0.75, 0.125], ["V", "4b", 0, 0.25, 0.375], ["O", "16h", 0, 0.0631, 0.1996]], "relaxed_in": "r²SCAN", "starting_structure": "a measured one from the Crystallography Open Database"}, "values": {"host_band_gap_eV": 4.48, "stable_charges": [2, 1, 0, -1], "transition_levels": [{"charges": "+2/+1", "above_valence_band_eV": 0.85, "below_conduction_band_eV": 3.63}, {"charges": "+1/0", "above_valence_band_eV": 1.82, "below_conduction_band_eV": 2.66}, {"charges": "0/-1", "above_valence_band_eV": 4.01, "below_conduction_band_eV": 0.47}]}, "ground_state": {"method": "r²SCAN", "program": "our DFT code", "energy_above_hull_meV_per_atom": 0, "magnetic_order": "none"}, "notes_on_the_results": {"notes": ["VASP then ran HSE06 on four of the defect's structures and on the perfect cell, with the atoms held. Those are the states that were stable in r²SCAN or might become so, and the hybrid hasn't tested any other charge. The valence-band top is the perfect cell's highest level, moved by r²SCAN's step from its k-point to the true top, and the gap of 4.5 eV is HSE06's by our DFT code.", "As the Fermi level rises through the gap, the defect's charge goes from +2 to +1, then 0, then −1. (+2/+1) lies 0.85 eV above the valence-band top and 3.63 eV below the conduction-band bottom. (+1/0) lies 1.82 eV above the valence-band top and 2.66 eV below the conduction-band bottom. (0/−1) lies 4.01 eV above the valence-band top and 0.47 eV below the conduction-band bottom.", "Counting from the valence-band top, the study from r²SCAN's energies, in the same gap, has (+2/+1) at 1.46 eV; (+1/0) at 2.19 eV; (0/−1) at 3.85 eV.", "At a charge of +2, it has 8 O at 1.89 to 2.33 Å, where Lu had 8 O at 2.24 to 2.41 Å. At a charge of +1, with one unpaired electron and 86% of the atoms' spin on one V, it has 7 O at 1.89 to 2.16 Å, where Lu had 8 O at 2.24 to 2.41 Å (of which 1 O is now 3.07 Å away). At a charge of 0, with two unpaired electrons and 92% of the atoms' spin on one V, it has 7 O at 2.00 to 2.19 Å, where Lu had 8 O at 2.24 to 2.41 Å (of which 1 O is now 3.01 Å away). At a charge of −1, with three unpaired electrons and 83% of the atoms' spin on one V, it has 6 O at 2.06 to 2.43 Å, where Lu had 8 O at 2.24 to 2.41 Å (of which 2 O are now 2.88 to 2.92 Å away), and lies 0.4 Å off the site.", "At a charge of +2, HSE06 leaves a force of 0.7 eV/Å, net of any in the perfect cell, on an atom, so that state might gain up to some tenths of an eV by relaxing.", "Places off the site weren't searched at a charge of +2, and so small an ion may lie lower at one. Only the nearest neighbours are listed, so longer bonds may be left out."]}, "run_times": {"this_property": ["Our DFT code, r²SCAN single point (12 atoms, 4×4×4 k-mesh): 7 s on 4 vCPUs (AMD EPYC).", "Our DFT code, HSE06 single point (12 atoms, 32 k-points): 12 s on 16 vCPUs (AMD EPYC).", "Our DFT code, r²SCAN single point with band energies (12 atoms, 5×5×5 k-mesh, bands at 4 k-points): 6 s on 4 vCPUs (AMD EPYC).", "Our DFT code, r²SCAN DFPT Γ-point phonons, permittivity and Born charges with their ground state (12 atoms, 4×4×4 k-mesh, further k-points of its own for the field's response): 11 s on 16 vCPUs (AMD EPYC).", "pydefect, finite-size charge corrections, 24 runs: 2 to 3 s each on 4 vCPUs, summing to 52 s.", "Its runs, timed or not, include those on the perfect crystal, and the semilocal search for the defect's structures."]}}